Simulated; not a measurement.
{"formula": "Y2Pt4SnGe3", "space_group": "P-4m2", "property": "Bader charges", "method": {"name": "r²SCAN, with Bader's analysis of the density", "program": "our DFT code", "known_error": "In our tests on over 100 crystals, our DFT code's and VASP's mean charges of an element differed by 0.01 e in the median, and by about 0.3 e at most, in perchlorates, where our DFT code's match a calculation with all the electrons."}, "notes": ["Sites are numbered by element in the order of the structure's list, and are given only where an element's atoms differ by 0.05 e or more.", "A Bader charge is not an oxidation state: in a salt it's usually smaller, and in an alloy it also counts how the atoms share the space.", "Our own script averages the atoms' charges, and gives any maximum of the density on a bond between two like atoms of a non-metal or metalloid to those atoms.", "Electrons between the atoms, as in an electride, count as an atom's unless the density has a maximum there.", "The values leave out spin–orbit coupling."], "values": {"mean_charges_e": {"Y": 1.83, "Pt": -1.21, "Sn": 0.63, "Ge": 0.18}, "charges_of_unlike_sites_e": {"Pt1": -0.92, "Pt2": -0.92, "Pt3": -1.49, "Ge1": 0.12, "Ge2": 0.21}, "mean_basin_volumes_Å3": {"Y": 15.7, "Pt": 23.3, "Sn": 18.5, "Ge": 15.9}}, "structure": {"cell": {"a": 4.158, "c": 11.029}, "sites": [["Y", "2g", 0, 0.5, 0.232], ["Pt", "1a", 0, 0, 0], ["Pt", "1b", 0.5, 0.5, 0], ["Pt", "2g", 0, 0.5, 0.6507], ["Sn", "1c", 0.5, 0.5, 0.5], ["Ge", "1d", 0, 0, 0.5], ["Ge", "2g", 0, 0.5, 0.8684]], "relaxed_in": "r²SCAN", "starting_structure": "a calculated one from the Alexandria database"}, "ground_state": {"method": "r²SCAN", "program": "our DFT code", "energy_above_hull_meV_per_atom": 64, "magnetic_order": "none"}, "run_times": {"this_property": ["Our DFT code, r²SCAN single point with Bader charges (10 atoms, 432 k-points): 34 s on 4 vCPUs (Intel Xeon)."]}}